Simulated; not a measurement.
{"formula": "KTl2PaS4", "space_group": "P2/m", "property": "band gap", "method": {"name": "HSE06, without phonons or spin–orbit coupling, but for the values that name the coupling", "program": "dft", "known_error": "In our three tests on gaps that end in an empty f level, HSE06 without spin–orbit coupling lay 0 to 1.1 eV above the measured optical gap."}, "notes": ["The change that spin–orbit coupling makes to the gap is from HSE06 made self-consistent with it.", "Coordinates of k are in the reciprocal axes of the conventional cell.", "The remaining notes are on the crystal's structure and ground state.", "Few compounds of Pa have been made, so a missing competing phase is likelier than usual."], "values": {"band_gap_eV": 1.62, "gap_type": "indirect", "valence_top_at": "zone-boundary point k = (0, 0, 0.5)", "conduction_bottom_at": "zone-boundary point k = (0.5, 0.5, −0.5)", "least_direct_gap_eV": 2.04, "least_direct_gap_at": "zone-boundary point k = (0, 0.5, 0)", "band_gap_with_spin_orbit_eV": 1.36, "least_direct_gap_with_spin_orbit_eV": 1.74}, "structure": {"cell": {"a": 7.438, "b": 4.139, "c": 7.671, "beta": 107.99}, "sites": [["K", "1a", 0, 0, 0], ["Tl", "1f", 0, 0.5, 0.5], ["Tl", "1g", 0.5, 0, 0.5], ["Pa", "1e", 0.5, 0.5, 0], ["S", "2m", 0.2967, 0, 0.7975], ["S", "2n", 0.2916, 0.5, 0.208]], "relaxed_in": "r²SCAN+rVV10", "starting_structure": "a calculated one from the Alexandria database"}, "ground_state": {"method": "r²SCAN+rVV10", "program": "dft", "energy_above_hull_meV_per_atom": 14, "band_gap_eV": 0.97, "band_gap_with_spin_orbit_eV": 0.73, "magnetic_order": "none"}, "run_times": {"this_property": ["HSE06 single point with band energies (8 atoms, 72 k-points, bands at 5 k-points): 65 s on 16 vCPUs (AMD EPYC).", "HSE06 single point (8 atoms, 16 k-points): 11 s on 16 vCPUs (AMD EPYC).", "HSE06+SOC single point (8 atoms, 16 k-points): 60 s on 16 vCPUs (AMD EPYC).", "Together these used 36 vCPU-minutes."]}}